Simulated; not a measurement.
{"formula": "Ca2CuO3", "space_group": "Immm", "property": "relaxed structure and ground state", "method": {"name": "HSEsol", "program": "dft", "in_general": "The crystal is relaxed with density functional theory in a plane-wave PAW code, using HSEsol, a hybrid of PBEsol with a quarter of exact exchange at short range, with spin. DFT starts from a learned potential's guess (PET-MAD or PET-OMat) where that lies near the starting structure, and from the starting structure too where the guess goes far. A few collinear magnetic orders are tried wherever a moment survives, and the relaxation keeps the starting symmetry unless such an order lowers it. All this is at 0 K, for perfectly ordered crystals, without zero-point energy, spin–orbit coupling, a Hubbard U or long-range dispersion forces. Here r²SCAN relaxes each crystal first and searches its magnetic orders. HSEsol then relaxes it again on a coarser k-mesh, and its energy is corrected to the usual mesh by the change that r²SCAN shows between the two. In HSE06, where we tested it, that leaves an error of about 2 meV per atom in an insulator, and up to 20 in a metal. Where both functionals give a crystal no moments and a gap of over 0.15 eV, and r²SCAN shows that the coarser mesh displaces its structure, that is corrected in the same way.", "caveats": ["HSEsol keeps HSE06's screening length, which HSE06's authors chose partly by its agreement with 13 solids' measured band gaps, and this crystal may have been among them."]}, "values": {"volume_Å3_per_atom": 12.1, "density_g_per_cm3": 4.39, "formation_energy_eV_per_atom": -2.32, "band_gap_eV": 3.14, "least_direct_gap_eV": 3.6, "magnetic_order": "antiferromagnetic", "net_spin_moment_μB_per_formula_unit": 0.0, "largest_atomic_spin_moment_μB": 0.63}, "structure": {"cell": {"a": 3.216, "b": 3.738, "c": 12.078}, "sites": [["Ca", "4i", 0, 0, 0.3496], ["Cu", "2a", 0, 0, 0], ["O", "2d", 0.5, 0, 0.5], ["O", "4i", 0, 0, 0.1602]], "relaxed_in": "HSEsol", "starting_structure": "a measured one from the Crystallography Open Database", "before_relaxation": {"space_group": "Immm", "cell": {"a": 3.259, "b": 3.779, "c": 12.239}, "sites": [["Ca", "4i", 0, 0, 0.35], ["Cu", "2a", 0, 0, 0], ["O", "2d", 0.5, 0, 0.5], ["O", "4i", 0, 0, 0.16]]}}, "measured": ["Measured at an unlisted temperature: a = 3.259 Å, b = 3.779 Å and c = 12.239 Å (Teske and Müller-Buschbaum, Zeitschrift für anorganische und allgemeine Chemie, 1971; COD 2002257). The relaxed volume is 3.7% smaller. In the measured cell, the relaxed fractional coordinates put every atom within 0.01 Å of its measured place."], "notes_on_the_results": {"notes": ["Relaxed Ca₂CuO₃: space group Immm, 6 atoms in the primitive cell, 12.10 Å³ per atom, 4.39 g/cm³", "Neighbours: Ca has 7 O (1 at 2.29, 2 at 2.43 and 4 at 2.47 Å). Cu has 4 O (2 at 1.87 and 2 at 1.94 Å) [CuO₄ square]. O1 has 2 Cu at 1.87 Å (180° apart) and 4 Ca at 2.43 Å. O2 has 1 Cu at 1.94 Å and 5 Ca (1 at 2.29 and 4 at 2.47 Å). The shortest Ca–Cu distance is 3.06 Å, Ca–Ca 3.22 Å and Cu–Cu 3.22 Å.", "Formation energy: −2.320 eV per atom, from fcc Ca (space group Fm-3m), fcc Cu (space group Fm-3m) and O₂ molecules.", "Magnetism: antiferromagnetic, with no net moment. Spins are opposed in all of the Cu–Cu pairs at 3.22 Å and in all at 3.74 Å. The spins form alternating (110) layers, 2.4 Å apart. The pairs that O bridges at over 140° are Cu–O–Cu at 3.74 Å (180°), all opposed. The moments within atomic spheres, whose radii are about 0.4 of each atom's shortest bond and so grow with it, are Cu ±0.63, O2 ±0.08 μB. This order is the lowest that a search in r²SCAN found from seven collinear starts. HSEsol didn't give both parallel and opposed spins in states that can be compared, so no energy between orders is given. In r²SCAN itself, the best order with opposed spins lies 84 meV per Cu below parallel spins. The parallel state has little or no gap there.", "r²SCAN had relaxed the crystal to 12.40 Å³ per atom.", "Band gap (HSEsol): 3.14 eV, indirect. The least direct gap is 3.60 eV. That is in the zone of the magnetic cell, which is twice as large as the crystal's primitive cell and folds its bands. On this structure r²SCAN's gap is 1.15 eV, and its least direct gap is 1.36 eV."]}, "run_times": {"this_calculation": ["r²SCAN single point, 14 runs: from 4 s (6 atoms, 243 k-points, light settings) to 59 s (12 atoms, 288 k-points, spin-polarised) on 4 vCPUs, summing to 3.2 min.", "r²SCAN single point, 2 runs (12 atoms, 288 k-points, spin-polarised): 7 to 8 s each on 16 vCPUs (AMD EPYC).", "r²SCAN relaxation, 3 runs: from 12 s (12 atoms, 60 k-points, spin-polarised, 6 steps) to 17 s (6 atoms, 480 k-points, 3 steps) on 4 vCPUs, summing to 45 s.", "HSEsol single point, 7 runs: from 10 s (6 atoms, 72 k-points) to 77 s (12 atoms, 36 k-points, spin-polarised) on 16 vCPUs, summing to 6.0 min.", "PBEsol+U single point, 4 runs (12 atoms, 20 k-points, spin-polarised): 3 to 5 s each on 4 vCPUs (AMD EPYC), summing to 16 s.", "PBEsol+U search for the lowest filling of the orbitals, 2 runs (12 atoms, 20 k-points, spin-polarised, light settings): 3 to 6 s each on 4 vCPUs (AMD EPYC).", "HSEsol relaxation (12 atoms, 36 k-points, spin-polarised, 5 steps): 3.1 min on 16 vCPUs (AMD EPYC).", "r²SCAN single point with band energies, 2 runs (12 atoms, 288 k-points, spin-polarised): 9 s (bands at 54 k-points) and 14 s (bands at 151 k-points) on 16 vCPUs (AMD EPYC).", "HSEsol single point with band energies (12 atoms, 60 k-points, bands at 4 k-points, spin-polarised): 3.5 min on 16 vCPUs (Intel Xeon).", "Together these used 3.8 vCPU-hours."]}}